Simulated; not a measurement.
{"capacitor": "A film of wurtzite AlN (0001), 16 cation planes thick, at the polar bulk's lattice, between Ru(0001) electrodes", "model": "It's a periodic stack at 0 K, which starts as one domain with abrupt, coherent interfaces, though the search may move their outermost anions. One slab of the electrode joins the film's top to the next image's bottom, which shorts the capacitor. The cell's area is 25.0 Å², each plane has 3 of the film's cations, and the electrodes are strained onto it. Unless a change is named, the film starts stoichiometric, in whole bilayers. Polarisation is counted from the flat, layered form's, so it points to the metal-polar face.", "method": "Plane-wave PAW DFT in VASP 6.6.1 at 520 eV, with 6 irreducible k-points, Gaussian smearing of 0.15 eV and no spin. For each face the learned potential PET-MAD proposed structures, from a basin-hopping search of the registry and the outermost atoms' places, at one orientation of the electrode. Where it found several low ones, they were ranked by three DFT steps each, in a film of 6 cation planes whose middle was held as in the bulk. The whole stack's atoms and its third cell vector were then relaxed in r²SCAN+rVV10, with PET-MAD proposing the steps. Every other method is a single point on that structure. A barrier is the distance from the Fermi level to the film's band edge, extrapolated to its outermost cations along the straight line of the electrostatic potential at its middle's atoms, whose slope is the field. In a polar (001) fluorite that line is fitted with a tail from each face, which falls to 31% a plane, so its field is the one that the middle would have without the faces' distortions. r²SCAN+rVV10's edges are those of a crystal that repeats the film's middle, on a Γ-centred mesh and without spin–orbit coupling. Each other method's edges are those, moved by its difference from r²SCAN+rVV10 in the bulk. r²SCAN+rVV10, PBEsol, LDA and RPBE, whose gaps are too small, are each self-consistent in the whole stack, as is TASK, whose gap is wider. The values with HSE06's edges keep r²SCAN+rVV10's potential and Fermi level in the stack. The polarisation is the Berry phase of the crystal that repeats the middle, and the displacement field adds the electrons' response to the film's field, by PBEsol's optical permittivity. A layer's offset is null where it lacks a fifth or more of the bulk's anions. A contact is a pair within 1.2 times the sum of its covalent radii, and isn't a bond where anions lie between two metals.", "known_errors": "These ideal interfaces miss our marks against measured ones, which are rough, oxidised and full of defects. Our 52 barriers with HSE06's edges are a mean of 0.6 eV (28%) off, counting three that we couldn't calculate as wholly wrong, and their changes between electrodes 0.47 eV (94%), with 71% of signs right. In GaN the Fermi level always came out too near the valence band, by up to 1.2 eV. In our own tests, HSE06 in the whole stack differed from its edges alone by a mean of 0.15 eV, and by up to 0.7 (25%). An electrode twice as thick moved two stacks' barriers by up to 0.07 eV (3%), and Quantum ESPRESSO matched VASP's PBEsol barriers to a mean of 0.01 eV (under 1%). The barriers' changes on switching also miss our mark. Eight are a mean of 0.7 eV (130%) from measured ones, which is worse than guessing no change. SrRuO₃'s screening length on BaTiO₃ is 2.1 and 3.4 times two measured ones. An electrode twice as thick moved two stacks' changes by 0.05 eV (14 and 10%). Faces of nearly the same energy can have very different barriers, and the search can miss a lower one. Between HfO₂, Hf₀.₅Zr₀.₅O₂ and ZrO₂ on one electrode, beyond the usual shift between those films, 30% of the barriers differed by over 0.25 eV (14% of their mean), and the worst by 2.5 eV, which can reverse the change on switching. So such a difference may come from the face that was found, and not from the film or electrode.", "numerical_checks": "The relaxation took 8 DFT points, and left a largest force of 0.030 eV/Å. A single point with spin ended with no moment over 0.05 µB. A finer k-mesh moves PBEsol's barriers by up to 0.043 eV (1.0% of its gap), and the voltage across the film from 0.155 to 0.097 V (by 37%).", "doubts": ["Some of these results are doubtful; see the notes after them."], "the_film's_bulk": {"lattice": "stress-free", "atoms_in_its_cell": 4, "that_cell's_r²SCAN+rVV10_edges_A": [3.101, 3.101, 4.968], "angles_deg": [90.0, 90.0, 120.0], "gaps_eV": {"r²SCAN+rVV10": 4.93, "PBEsol": 4.22, "LDA": 4.32, "RPBE": 4.34, "TASK": 6.01, "HSE06": 5.67}, "the_polar_phase's_r²SCAN+rVV10_polarisation_across_the_film_uC_per_cm2": 135.2, "its_PBEsol_optical_permittivity": 4.7}, "the_electrodes": {"crystal": "hcp Ru", "face": "Ru(0001)", "r²SCAN+rVV10_bulk_a_b_c_A": [2.699, 2.699, 4.255], "principal_strains_to_fit_the_film_percent": [-0.5, -0.5], "atomic_planes": 6, "atoms_in_its_first_plane": {"Ru": 4}}, "on_switching": {"about": "The downward state is the upward one inverted. Each polarity has its own lowest interfaces, so these include any change in their bonding or registry, which a real electrode may not follow. The effective screening length is ε₀ times the barrier's change over the displacement field's, and is negative where that bonding outweighs the imperfect screening.", "either_electrode": {"electron_barrier_with_the_polarisation_pointing_away_less_towards_it_eV": {"r²SCAN+rVV10": -0.12, "PBEsol": -0.16, "LDA": -0.14, "RPBE": -0.15, "TASK": -0.09, "the_methods_agree_in_sign": "yes", "PBEsol_on_a_finer_k-mesh": -0.1}, "r²SCAN+rVV10_effective_screening_length_A": -0.004}}, "polarised_upwards": {"outcome": "It stays polar, with 100% of the bulk's polarisation across its middle.", "between_the_outermost_cation_planes_A": 37.3, "barriers_at_the_bottom_and_top_eV": {"HSE06's edges on r²SCAN+rVV10's line-up": {"for_electrons": [3.15, 3.27], "for_holes": [2.52, 2.4]}, "r²SCAN+rVV10": {"for_electrons": [3.06, 3.18], "for_holes": [1.87, 1.75]}, "PBEsol": {"for_electrons": [2.54, 2.7], "for_holes": [1.68, 1.53]}, "LDA": {"for_electrons": [2.64, 2.78], "for_holes": [1.69, 1.55]}, "RPBE": {"for_electrons": [2.62, 2.78], "for_holes": [1.72, 1.57]}, "TASK": {"for_electrons": [3.9, 4.0], "for_holes": [2.11, 2.01]}, "PBEsol_on_a_finer_k-mesh": {"for_electrons": [2.58, 2.68], "for_holes": [1.64, 1.54]}}, "upward_field_in_the_film_MV_per_cm": {"r²SCAN+rVV10": 0.3, "PBEsol": 0.4, "LDA": 0.4, "RPBE": 0.4, "TASK": 0.3}, "r²SCAN+rVV10_in_the_middle": {"upward_polarisation_of_its_structure_at_no_field_uC_per_cm2": 135.3, "upward_displacement_field_uC_per_cm2": 135.4, "strain_across_the_film_percent": 0.0}, "r²SCAN+rVV10_cation_planes_from_the_bottom": {"height_A": [0.0, 2.49, 4.97, 7.45, 9.93, 12.42, 14.9, 17.39, 19.88, 22.36, 24.84, 27.32, 29.8, 32.28, 34.77, 37.3], "cations'_offset_above_their_layer's_anions_A": [0.56, 0.59, 0.59, 0.59, 0.59, 0.59, 0.59, 0.59, 0.59, 0.59, 0.59, 0.59, 0.59, 0.59, 0.59, 0.63], "that_offset_in_the_bulk_A": [0.59, 0.59, 0.59, 0.59, 0.59, 0.59, 0.59, 0.59, 0.59, 0.59, 0.59, 0.59, 0.59, 0.59, 0.59, 0.59], "states_at_the_Fermi_level_per_eV_and_cation": [0.0065, 0.00058, 6.2e-05, 6.3e-06, 6.7e-07, 7.9e-08, 8.8e-09, 2.7e-09, 1.3e-08, 6.1e-08, 5.8e-07, 5.8e-06, 2.5e-05, 0.00036, 0.0035, 0.01], "cations'_mean_Bader_charge_e": [2.39, 2.4, 2.4, 2.4, 2.4, 2.4, 2.4, 2.4, 2.4, 2.4, 2.4, 2.4, 2.4, 2.4, 2.4, 2.28]}, "r²SCAN+rVV10_interfaces": {"bottom": {"outermost_cations_to_the_electrode's_first_plane_A": 2.64, "that_plane's_buckling_A": 0.05, "outermost_non-metals'_heights_beyond_those_cations_A": {"N": [0.54, 0.58, 0.58]}, "contacts_from_the_film_to_the_electrode": [{"pair": "N–Ru", "per_nm2": 12.0, "shortest_and_mean_A": [2.17, 2.21]}, {"pair": "Al–Ru", "per_nm2": 16.0, "shortest_and_mean_A": [2.81, 2.9]}], "Bader_charge_of_the_electrode's_nearer_half_e_per_nm2": 2.91, "outermost_non-metals'_mean_Bader_charges_e": {"N": -2.08}, "search": "PET-MAD relaxed 192 structures, and DFT tried 2. In J/m² over the chosen one they had 0.00, 0.01 in r²SCAN+rVV10, roughly, and 0.00, 0.09 on PET-MAD."}, "top": {"outermost_cations_to_the_electrode's_first_plane_A": 2.5, "that_plane's_buckling_A": 0.04, "outermost_non-metals'_heights_beyond_those_cations_A": {"N": [-0.64, -0.63, -0.62]}, "contacts_from_the_film_to_the_electrode": [{"pair": "Al–Ru", "per_nm2": 24.0, "shortest_and_mean_A": [2.62, 2.86]}], "Bader_charge_of_the_electrode's_nearer_half_e_per_nm2": -5.5, "outermost_non-metals'_mean_Bader_charges_e": {"N": -2.38}, "search": "Of 192 structures relaxed on PET-MAD, no other was distinct and low enough to try in DFT."}}, "r²SCAN+rVV10_structure": {"formula": "N48Al48Ru24", "cell_A": [[0.0, 5.371, 0.0], [-4.651, 2.685, 0.0], [1.523, -2.676, 52.996]], "only_these_atoms_are_printed": "those from 0.7 Å inside the outermost cations' planes to 3.7 Å outside", "atoms_x_y_z_A": "Ru -1.60 4.50 -2.68; Ru -1.60 1.67 -2.64; Ru -3.80 3.19 -2.64; Ru -4.04 5.88 -2.62; N -1.47 6.21 -0.58; N -3.03 3.50 -0.58; N -4.55 6.19 -0.54; Al -4.57 7.99 0.00; Al -1.47 2.62 0.00; Al -3.01 5.30 0.00; N -3.01 5.30 36.66; N -4.55 7.99 36.67; N -1.46 2.61 36.67; Al -4.57 6.20 37.29; Al -1.46 6.17 37.30; Al -2.99 3.52 37.30; Ru -1.63 4.50 39.78; Ru -3.95 3.14 39.80; Ru -1.63 1.79 39.80; Ru -3.97 5.82 39.82"}}, "notes_on_the_results": {"doubts": ["In this stack, a finer k-mesh moves PBEsol's barriers by up to 0.043 eV (1.0% of its gap), and the voltage across the film from 0.155 to 0.097 V (by 37%)."]}, "run_times": ["r²SCAN+rVV10 relaxation of the film's bulk crystal in VASP (4 atoms): 126 s on 32 vCPUs (AMD EPYC).", "r²SCAN+rVV10, PBEsol, LDA, RPBE, TASK band edges of the film's bulk crystal in VASP (4 atoms): 22 s on 32 vCPUs (AMD EPYC).", "HSE06 band edges of the film's bulk crystal in VASP (4 atoms): 49 s on 32 vCPUs (AMD EPYC).", "r²SCAN+rVV10 Berry phases and PBEsol optical permittivity of the film's bulk crystal in VASP (4 atoms): 206 s on 32 vCPUs (Intel Xeon).", "r²SCAN+rVV10 relaxation of an electrode's bulk crystal in VASP (2 atoms): 217 s on 16 vCPUs (AMD EPYC).", "search for an interface's structure with the learned potential PET-MAD, 2 runs (48 atoms): 222 to 245 s each on 32 vCPUs (AMD EPYC).", "first relaxation of a capacitor with the learned potential PET-MAD, 3 runs (60 to 120 atoms): 14 to 18 s each on 8 vCPUs (AMD EPYC).", "r²SCAN+rVV10 relaxation of a capacitor in VASP, with steps from PET-MAD, 4 runs (60 to 120 atoms): 629 to 4,649 s each on 32 vCPUs (AMD EPYC, Intel Xeon).", "r²SCAN+rVV10 single point of a capacitor in VASP, with Bader charges by critic2 (120 atoms): 901 s on 32 vCPUs (AMD EPYC).", "PBEsol, LDA, RPBE single points of a capacitor in VASP (120 atoms): 580 s on 32 vCPUs (AMD EPYC).", "PBEsol single point of a capacitor in VASP (120 atoms): 648 s on 32 vCPUs (Intel Xeon).", "r²SCAN+rVV10 single point of a capacitor with spin in VASP (120 atoms): 1,506 s on 32 vCPUs (AMD EPYC).", "TASK single point of a capacitor in VASP (120 atoms): 742 s on 32 vCPUs (AMD EPYC).", "r²SCAN+rVV10 band edges and Berry phase of a crystal that repeats the film's middle in VASP (4 atoms): 55 s on 32 vCPUs (AMD EPYC)."]}